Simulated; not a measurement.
{"formula": "SrMg2V2O8", "space_group": "I4_1cd", "property": "infrared spectrum", "method": {"name": "r²SCAN, from the harmonic vibrations at Γ and the Born charges", "program": "dft", "known_error": "In our tests of r²SCAN on 200 measured infrared and Raman lines of 41 crystals, half of the frequencies were within 1.6% and nine in ten within 7%, soft ones worst, but no intensity was compared with a measurement."}, "notes": ["By symmetry, the optical modes are 19B1 + 19B2, seen in Raman spectra alone; 18A1 + 39E, seen in both Raman and infrared spectra; and 19A2, seen in neither.", "Only a few kinds of bond are examined in naming a mode's motion, so it may also stretch others.", "The lines are at their harmonic, transverse frequencies. Stability away from Γ wasn't calculated. Intensities are areas, averaged over directions and for a mole of the formula as it's written. A relative one has the largest as 100, and is null where symmetry forbids the line. Brackets give the direction of the field that is absorbed. Only the main shares of the kinetic energy are given.", "The remaining notes are on the crystal's structure and ground state.", "In our tests on thirteen oxides of pentavalent V, the gap in r²SCAN was from 13% narrower than the measured one to 30% wider, and more often wider."], "values": {"infrared_active_lines": 57, "strongest_line_cm-1": 796, "its_intensity_km_per_mol": 3240, "total_intensity_km_per_mol": 9458, "highest_polar_longitudinal_frequency_cm-1": 948, "lines": [{"frequency_cm-1": 56, "symmetry": "A1 (∥ c)", "relative_intensity": 2, "raman_active": true, "kinetic_energy": "Sr 46%, O 26%, V 26%"}, {"frequency_cm-1": 66, "symmetry": "A2", "relative_intensity": null, "raman_active": false, "kinetic_energy": "O 50%, V 38%", "motion": "shifts VO₄ groups"}, {"frequency_cm-1": 75, "symmetry": "B1", "relative_intensity": null, "raman_active": true, "kinetic_energy": "Sr 98%"}, {"frequency_cm-1": 76, "symmetry": "E (⊥ c)", "relative_intensity": 1, "raman_active": true, "kinetic_energy": "Sr 83%"}, {"frequency_cm-1": 86, "symmetry": "B2", "relative_intensity": null, "raman_active": true, "kinetic_energy": "Sr 73%, O 16%"}, {"frequency_cm-1": 89, "symmetry": "E (⊥ c)", "relative_intensity": 0, "raman_active": true, "kinetic_energy": "Sr 91%"}, {"frequency_cm-1": 103, "symmetry": "E (⊥ c)", "relative_intensity": 4, "raman_active": true, "kinetic_energy": "Sr 69%, O 17%"}, {"frequency_cm-1": 108, "symmetry": "E (⊥ c)", "relative_intensity": 0, "raman_active": true, "kinetic_energy": "Sr 89%"}, {"frequency_cm-1": 110, "symmetry": "A2", "relative_intensity": null, "raman_active": false, "kinetic_energy": "Sr 89%"}, {"frequency_cm-1": 118, "symmetry": "A1 (∥ c)", "relative_intensity": 2, "raman_active": true, "kinetic_energy": "O 44%, Sr 27%, V 24%", "motion": "shifts VO₄ groups"}, {"frequency_cm-1": 136, "symmetry": "B2", "relative_intensity": null, "raman_active": true, "kinetic_energy": "O 55%, V 27%"}, {"frequency_cm-1": 141, "symmetry": "E (⊥ c)", "relative_intensity": 0, "raman_active": true, "kinetic_energy": "O 57%, V 40%", "motion": "shifts VO₄ groups"}, {"frequency_cm-1": 149, "symmetry": "B2", "relative_intensity": null, "raman_active": true, "kinetic_energy": "O 50%, V 31%"}, {"frequency_cm-1": 152, "symmetry": "A2", "relative_intensity": null, "raman_active": false, "kinetic_energy": "O 62%, Mg 19%, V 18%"}, {"frequency_cm-1": 155, "symmetry": "E (⊥ c)", "relative_intensity": 0, "raman_active": true, "kinetic_energy": "O 49%, V 38%", "motion": "shifts VO₄ groups"}, {"frequency_cm-1": 159, "symmetry": "E (⊥ c)", "relative_intensity": 0, "raman_active": true, "kinetic_energy": "O 57%, V 28%", "motion": "shifts VO₄ groups"}, {"frequency_cm-1": 163, "symmetry": "B1", "relative_intensity": null, "raman_active": true, "kinetic_energy": "O 55%, V 35%", "motion": "shifts VO₄ groups"}, {"frequency_cm-1": 166, "symmetry": "A2", "relative_intensity": null, "raman_active": false, "kinetic_energy": "O 59%, Mg 30%"}, {"frequency_cm-1": 172, "symmetry": "B1", "relative_intensity": null, "raman_active": true, "kinetic_energy": "O 47%, V 36%, Mg 18%", "motion": "shifts VO₄ groups"}, {"frequency_cm-1": 174, "symmetry": "A1 (∥ c)", "relative_intensity": 0, "raman_active": true, "kinetic_energy": "O 63%, Mg 31%", "motion": "turns VO₄ groups"}, {"frequency_cm-1": 175, "symmetry": "B2", "relative_intensity": null, "raman_active": true, "kinetic_energy": "O 76%, V 22%"}, {"frequency_cm-1": 183, "symmetry": "E (⊥ c)", "relative_intensity": 0, "raman_active": true, "kinetic_energy": "O 58%, Mg 29%"}, {"frequency_cm-1": 192, "symmetry": "E (⊥ c)", "relative_intensity": 9, "raman_active": true, "kinetic_energy": "O 65%, V 23%"}, {"frequency_cm-1": 192, "symmetry": "A1 (∥ c)", "relative_intensity": 0, "raman_active": true, "kinetic_energy": "O 49%, V 36%, Mg 16%", "motion": "shifts VO₄ groups"}, {"frequency_cm-1": 199, "symmetry": "B2", "relative_intensity": null, "raman_active": true, "kinetic_energy": "O 53%, V 39%", "motion": "shifts VO₄ groups"}, {"frequency_cm-1": 202, "symmetry": "E (⊥ c)", "relative_intensity": 0, "raman_active": true, "kinetic_energy": "O 61%, V 25%"}, {"frequency_cm-1": 206, "symmetry": "B1", "relative_intensity": null, "raman_active": true, "kinetic_energy": "O 79%, V 16%", "motion": "turns VO₄ groups"}, {"frequency_cm-1": 210, "symmetry": "B2", "relative_intensity": null, "raman_active": true, "kinetic_energy": "O 55%, Mg 33%"}, {"frequency_cm-1": 213, "symmetry": "A2", "relative_intensity": null, "raman_active": false, "kinetic_energy": "O 70%, V 19%"}, {"frequency_cm-1": 213, "symmetry": "E (⊥ c)", "relative_intensity": 0, "raman_active": true, "kinetic_energy": "O 65%, V 24%"}, {"frequency_cm-1": 220, "symmetry": "A1 (∥ c)", "relative_intensity": 0, "raman_active": true, "kinetic_energy": "O 72%, Mg 24%", "motion": "turns VO₄ groups"}, {"frequency_cm-1": 221, "symmetry": "E (⊥ c)", "relative_intensity": 0, "raman_active": true, "kinetic_energy": "O 74%", "motion": "turns VO₄ groups"}, {"frequency_cm-1": 225, "symmetry": "B1", "relative_intensity": null, "raman_active": true, "kinetic_energy": "O 56%, V 36%", "motion": "shifts VO₄ groups"}, {"frequency_cm-1": 226, "symmetry": "A1 (∥ c)", "relative_intensity": 0, "raman_active": true, "kinetic_energy": "O 83%", "motion": "turns VO₄ groups"}, {"frequency_cm-1": 229, "symmetry": "E (⊥ c)", "relative_intensity": 0, "raman_active": true, "kinetic_energy": "O 64%, V 18%, Mg 17%"}, {"frequency_cm-1": 231, "symmetry": "B1", "relative_intensity": null, "raman_active": true, "kinetic_energy": "Mg 49%, O 42%"}, {"frequency_cm-1": 233, "symmetry": "A2", "relative_intensity": null, "raman_active": false, "kinetic_energy": "O 65%, Mg 26%"}, {"frequency_cm-1": 240, "symmetry": "A2", "relative_intensity": null, "raman_active": false, "kinetic_energy": "V 48%, O 45%", "motion": "shifts VO₄ groups"}, {"frequency_cm-1": 246, "symmetry": "A2", "relative_intensity": null, "raman_active": false, "kinetic_energy": "O 65%, V 19%, Mg 15%"}, {"frequency_cm-1": 255, "symmetry": "E (⊥ c)", "relative_intensity": 0, "raman_active": true, "kinetic_energy": "O 57%, V 22%, Mg 20%"}, {"frequency_cm-1": 259, "symmetry": "E (⊥ c)", "relative_intensity": 0, "raman_active": true, "kinetic_energy": "O 58%, Mg 23%, V 18%"}, {"frequency_cm-1": 273, "symmetry": "A1 (∥ c)", "relative_intensity": 5, "raman_active": true, "kinetic_energy": "O 48%, Mg 44%"}, {"frequency_cm-1": 275, "symmetry": "B1", "relative_intensity": null, "raman_active": true, "kinetic_energy": "O 47%, V 27%, Mg 26%"}, {"frequency_cm-1": 278, "symmetry": "B2", "relative_intensity": null, "raman_active": true, "kinetic_energy": "Mg 75%, O 21%"}, {"frequency_cm-1": 285, "symmetry": "B1", "relative_intensity": null, "raman_active": true, "kinetic_energy": "O 68%, V 19%"}, {"frequency_cm-1": 285, "symmetry": "E (⊥ c)", "relative_intensity": 0, "raman_active": true, "kinetic_energy": "O 58%, Mg 38%"}, {"frequency_cm-1": 290, "symmetry": "E (⊥ c)", "relative_intensity": 1, "raman_active": true, "kinetic_energy": "Mg 49%, O 43%"}, {"frequency_cm-1": 305, "symmetry": "A2", "relative_intensity": null, "raman_active": false, "kinetic_energy": "O 67%, Mg 32%", "motion": "bends VO₄ groups"}, {"frequency_cm-1": 315, "symmetry": "E (⊥ c)", "relative_intensity": 26, "raman_active": true, "kinetic_energy": "Mg 62%, O 29%", "motion": "stretches Mg–O"}, {"frequency_cm-1": 318, "symmetry": "B1", "relative_intensity": null, "raman_active": true, "kinetic_energy": "O 70%, Mg 29%", "motion": "bends VO₄ groups"}, {"frequency_cm-1": 327, "symmetry": "B2", "relative_intensity": null, "raman_active": true, "kinetic_energy": "O 61%, Mg 26%", "motion": "stretches Mg–O"}, {"frequency_cm-1": 331, "symmetry": "E (⊥ c)", "relative_intensity": 2, "raman_active": true, "kinetic_energy": "O 65%, Mg 27%", "motion": "bends VO₄ groups"}, {"frequency_cm-1": 336, "symmetry": "A1 (∥ c)", "relative_intensity": 0, "raman_active": true, "kinetic_energy": "O 51%, Mg 33%, V 16%"}, {"frequency_cm-1": 337, "symmetry": "B1", "relative_intensity": null, "raman_active": true, "kinetic_energy": "O 74%, Mg 20%"}, {"frequency_cm-1": 340, "symmetry": "E (⊥ c)", "relative_intensity": 0, "raman_active": true, "kinetic_energy": "O 88%", "motion": "bends VO₄ groups"}, {"frequency_cm-1": 347, "symmetry": "A1 (∥ c)", "relative_intensity": 1, "raman_active": true, "kinetic_energy": "O 53%, Mg 37%", "motion": "stretches Mg–O"}, {"frequency_cm-1": 348, "symmetry": "A2", "relative_intensity": null, "raman_active": false, "kinetic_energy": "O 47%, Mg 43%", "motion": "stretches Mg–O"}, {"frequency_cm-1": 349, "symmetry": "B2", "relative_intensity": null, "raman_active": true, "kinetic_energy": "O 72%, Mg 24%", "motion": "bends VO₄ groups"}, {"frequency_cm-1": 358, "symmetry": "A2", "relative_intensity": null, "raman_active": false, "kinetic_energy": "O 64%, Mg 28%"}, {"frequency_cm-1": 362, "symmetry": "B2", "relative_intensity": null, "raman_active": true, "kinetic_energy": "O 76%"}, {"frequency_cm-1": 362, "symmetry": "E (⊥ c)", "relative_intensity": 0, "raman_active": true, "kinetic_energy": "O 68%, Mg 29%"}, {"frequency_cm-1": 367, "symmetry": "A1 (∥ c)", "relative_intensity": 1, "raman_active": true, "kinetic_energy": "O 86%", "motion": "bends VO₄ groups"}, {"frequency_cm-1": 371, "symmetry": "E (⊥ c)", "relative_intensity": 1, "raman_active": true, "kinetic_energy": "O 67%, Mg 28%", "motion": "stretches Mg–O"}, {"frequency_cm-1": 382, "symmetry": "B1", "relative_intensity": null, "raman_active": true, "kinetic_energy": "O 74%, Mg 25%", "motion": "bends VO₄ groups"}, {"frequency_cm-1": 382, "symmetry": "E (⊥ c)", "relative_intensity": 5, "raman_active": true, "kinetic_energy": "O 62%, Mg 35%", "motion": "stretches Mg–O"}, {"frequency_cm-1": 388, "symmetry": "A1 (∥ c)", "relative_intensity": 8, "raman_active": true, "kinetic_energy": "O 61%, Mg 35%", "motion": "stretches Mg–O"}, {"frequency_cm-1": 388, "symmetry": "E (⊥ c)", "relative_intensity": 0, "raman_active": true, "kinetic_energy": "O 73%", "motion": "bends VO₄ groups"}, {"frequency_cm-1": 393, "symmetry": "A2", "relative_intensity": null, "raman_active": false, "kinetic_energy": "O 80%, Mg 18%", "motion": "bends VO₄ groups"}, {"frequency_cm-1": 400, "symmetry": "B1", "relative_intensity": null, "raman_active": true, "kinetic_energy": "O 75%, Mg 23%", "motion": "bends VO₄ groups"}, {"frequency_cm-1": 401, "symmetry": "B2", "relative_intensity": null, "raman_active": true, "kinetic_energy": "O 85%", "motion": "bends VO₄ groups"}, {"frequency_cm-1": 407, "symmetry": "A1 (∥ c)", "relative_intensity": 0, "raman_active": true, "kinetic_energy": "O 95%", "motion": "bends VO₄ groups"}, {"frequency_cm-1": 410, "symmetry": "B1", "relative_intensity": null, "raman_active": true, "kinetic_energy": "O 63%, Mg 36%", "motion": "stretches Mg–O"}, {"frequency_cm-1": 412, "symmetry": "E (⊥ c)", "relative_intensity": 0, "raman_active": true, "kinetic_energy": "O 86%", "motion": "bends VO₄ groups"}, {"frequency_cm-1": 420, "symmetry": "E (⊥ c)", "relative_intensity": 14, "raman_active": true, "kinetic_energy": "O 74%", "motion": "bends VO₄ groups"}, {"frequency_cm-1": 423, "symmetry": "B2", "relative_intensity": null, "raman_active": true, "kinetic_energy": "O 92%", "motion": "bends VO₄ groups"}, {"frequency_cm-1": 424, "symmetry": "A1 (∥ c)", "relative_intensity": 10, "raman_active": true, "kinetic_energy": "O 51%, Mg 34%", "motion": "stretches Mg–O"}, {"frequency_cm-1": 428, "symmetry": "A2", "relative_intensity": null, "raman_active": false, "kinetic_energy": "O 88%", "motion": "bends VO₄ groups"}, {"frequency_cm-1": 429, "symmetry": "B2", "relative_intensity": null, "raman_active": true, "kinetic_energy": "O 69%, Mg 18%", "motion": "bends VO₄ groups"}, {"frequency_cm-1": 432, "symmetry": "E (⊥ c)", "relative_intensity": 1, "raman_active": true, "kinetic_energy": "O 73%, Mg 24%", "motion": "bends VO₄ groups"}, {"frequency_cm-1": 436, "symmetry": "E (⊥ c)", "relative_intensity": 0, "raman_active": true, "kinetic_energy": "O 51%, Mg 43%", "motion": "stretches Mg–O"}, {"frequency_cm-1": 443, "symmetry": "A2", "relative_intensity": null, "raman_active": false, "kinetic_energy": "O 62%, Mg 26%", "motion": "bends VO₄ groups"}, {"frequency_cm-1": 447, "symmetry": "B2", "relative_intensity": null, "raman_active": true, "kinetic_energy": "O 78%", "motion": "bends VO₄ groups"}, {"frequency_cm-1": 448, "symmetry": "E (⊥ c)", "relative_intensity": 0, "raman_active": true, "kinetic_energy": "O 79%", "motion": "bends VO₄ groups"}, {"frequency_cm-1": 458, "symmetry": "A1 (∥ c)", "relative_intensity": 0, "raman_active": true, "kinetic_energy": "O 85%", "motion": "bends VO₄ groups"}, {"frequency_cm-1": 462, "symmetry": "B1", "relative_intensity": null, "raman_active": true, "kinetic_energy": "O 66%, Mg 31%", "motion": "bends VO₄ groups"}, {"frequency_cm-1": 466, "symmetry": "E (⊥ c)", "relative_intensity": 0, "raman_active": true, "kinetic_energy": "O 66%, Mg 28%", "motion": "bends VO₄ groups"}, {"frequency_cm-1": 467, "symmetry": "B2", "relative_intensity": null, "raman_active": true, "kinetic_energy": "Mg 58%, O 41%", "motion": "stretches Mg–O"}, {"frequency_cm-1": 472, "symmetry": "E (⊥ c)", "relative_intensity": 0, "raman_active": true, "kinetic_energy": "O 73%, Mg 16%", "motion": "bends VO₄ groups"}, {"frequency_cm-1": 474, "symmetry": "B1", "relative_intensity": null, "raman_active": true, "kinetic_energy": "O 82%", "motion": "bends VO₄ groups"}, {"frequency_cm-1": 479, "symmetry": "A2", "relative_intensity": null, "raman_active": false, "kinetic_energy": "O 70%, Mg 29%", "motion": "bends VO₄ groups"}, {"frequency_cm-1": 769, "symmetry": "B2", "relative_intensity": null, "raman_active": true, "kinetic_energy": "O 65%, V 35%", "motion": "stretches V–O antisymmetrically"}, {"frequency_cm-1": 778, "symmetry": "E (⊥ c)", "relative_intensity": 0, "raman_active": true, "kinetic_energy": "O 68%, V 32%", "motion": "stretches V–O antisymmetrically"}, {"frequency_cm-1": 782, "symmetry": "B1", "relative_intensity": null, "raman_active": true, "kinetic_energy": "O 65%, V 35%", "motion": "stretches V–O antisymmetrically"}, {"frequency_cm-1": 784, "symmetry": "B2", "relative_intensity": null, "raman_active": true, "kinetic_energy": "O 70%, V 30%", "motion": "stretches V–O antisymmetrically"}, {"frequency_cm-1": 788, "symmetry": "A1 (∥ c)", "relative_intensity": 48, "raman_active": true, "kinetic_energy": "O 65%, V 34%", "motion": "stretches V–O antisymmetrically"}, {"frequency_cm-1": 796, "symmetry": "E (⊥ c)", "relative_intensity": 100, "raman_active": true, "kinetic_energy": "O 70%, V 30%", "motion": "stretches V–O antisymmetrically"}, {"frequency_cm-1": 796, "symmetry": "A2", "relative_intensity": null, "raman_active": false, "kinetic_energy": "O 66%, V 34%", "motion": "stretches V–O antisymmetrically"}, {"frequency_cm-1": 800, "symmetry": "A1 (∥ c)", "relative_intensity": 15, "raman_active": true, "kinetic_energy": "O 68%, V 32%", "motion": "stretches V–O antisymmetrically"}, {"frequency_cm-1": 813, "symmetry": "A2", "relative_intensity": null, "raman_active": false, "kinetic_energy": "O 65%, V 35%", "motion": "stretches V–O antisymmetrically"}, {"frequency_cm-1": 822, "symmetry": "E (⊥ c)", "relative_intensity": 4, "raman_active": true, "kinetic_energy": "O 76%, V 24%", "motion": "stretches V–O antisymmetrically"}, {"frequency_cm-1": 826, "symmetry": "E (⊥ c)", "relative_intensity": 0, "raman_active": true, "kinetic_energy": "O 69%, V 30%", "motion": "stretches V–O antisymmetrically"}, {"frequency_cm-1": 830, "symmetry": "A1 (∥ c)", "relative_intensity": 0, "raman_active": true, "kinetic_energy": "O 76%, V 24%", "motion": "stretches V–O antisymmetrically"}, {"frequency_cm-1": 837, "symmetry": "B1", "relative_intensity": null, "raman_active": true, "kinetic_energy": "O 68%, V 31%", "motion": "stretches V–O antisymmetrically"}, {"frequency_cm-1": 858, "symmetry": "E (⊥ c)", "relative_intensity": 2, "raman_active": true, "kinetic_energy": "O 83%, V 16%", "motion": "stretches V–O"}, {"frequency_cm-1": 858, "symmetry": "B1", "relative_intensity": null, "raman_active": true, "kinetic_energy": "O 97%", "motion": "stretches V–O symmetrically"}, {"frequency_cm-1": 862, "symmetry": "B2", "relative_intensity": null, "raman_active": true, "kinetic_energy": "O 92%", "motion": "stretches V–O"}, {"frequency_cm-1": 866, "symmetry": "E (⊥ c)", "relative_intensity": 15, "raman_active": true, "kinetic_energy": "O 79%, V 20%", "motion": "stretches V–O"}, {"frequency_cm-1": 869, "symmetry": "A2", "relative_intensity": null, "raman_active": false, "kinetic_energy": "O 95%", "motion": "stretches V–O"}, {"frequency_cm-1": 901, "symmetry": "A1 (∥ c)", "relative_intensity": 1, "raman_active": true, "kinetic_energy": "O 90%", "motion": "stretches V–O"}, {"frequency_cm-1": 909, "symmetry": "E (⊥ c)", "relative_intensity": 0, "raman_active": true, "kinetic_energy": "O 80%, V 19%", "motion": "stretches V–O"}, {"frequency_cm-1": 913, "symmetry": "E (⊥ c)", "relative_intensity": 6, "raman_active": true, "kinetic_energy": "O 79%, V 20%", "motion": "stretches V–O"}, {"frequency_cm-1": 919, "symmetry": "B2", "relative_intensity": null, "raman_active": true, "kinetic_energy": "O 74%, V 25%", "motion": "stretches V–O antisymmetrically"}, {"frequency_cm-1": 935, "symmetry": "B1", "relative_intensity": null, "raman_active": true, "kinetic_energy": "O 72%, V 28%", "motion": "stretches V–O antisymmetrically"}, {"frequency_cm-1": 954, "symmetry": "A2", "relative_intensity": null, "raman_active": false, "kinetic_energy": "O 74%, V 25%", "motion": "stretches V–O antisymmetrically"}]}, "structure": {"cell": {"a": 12.23, "c": 8.446}, "sites": [["Sr", "8a", 0, 0, 0], ["Mg", "16b", 0.1662, 0.1688, 0.2825], ["V", "16b", 0.0807, 0.2604, 0.9129], ["O", "16b", 0.001, 0.1723, 0.3165], ["O", "16b", 0.0024, 0.3538, 0.5032], ["O", "16b", 0.157, 0.1821, 0.043], ["O", "16b", 0.16, 0.3305, 0.7763]], "relaxed_in": "r²SCAN", "starting_structure": "a calculated one from the Materials Cloud three-dimensional crystals database, as copied in the data set Massive Atomic Diversity"}, "ground_state": {"method": "r²SCAN", "program": "dft", "energy_above_hull_meV_per_atom": 0, "magnetic_order": "none"}, "notes_on_the_results": {"notes": ["The Born charges, as means over directions and each element's atoms, are 2.70 for Sr, 2.49 for Mg, 3.44 for V and −1.82 for O. A line's dipole needn't follow from the mean Born charges, since their principal values run from −3.29 to −1.03 for O."]}, "run_times": {"this_property": ["r²SCAN DFPT Γ-point phonons, permittivity and Born charges with their ground state (52 atoms, 3×3×3 k-mesh, further k-points of its own for the field's response): 4.2 min on 16 vCPUs (AMD EPYC)."]}}